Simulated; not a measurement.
{"material": "amorphous SiO₂/largely crystalline HfO₂ with an oxide layer of 75% Sc and 25% V", "family": "dipole layers between amorphous silica and largely crystalline hafnia", "design": {"dopant": "V", "codopant": "Sc", "share": 75}, "added_cations_1e14_per_cm2": {"Sc": 5.44, "V": 1.81}, "method": "Learned potentials made this structure. NEP89 quenched the two films, and PET-MAD relaxed them, and then, with every mass set to 25 u, melted the middle of the stack at 5000 K, held it at 3200 K for 4.5 ps, cooled it to 1400 K in 9 ps and then to 100 K, and relaxed it. r²SCAN at 500 eV (PAW, Γ point, dipole correction) then relaxed it for up to 12 steps, towards 0.12 eV/Å. Atoms tagged 0 stayed where the potentials put them, and those tagged 2 moved as one body. The undoped stacks' and crystalline oxides' values were calculated beforehand in the DFT code, with the same PAW files. A threshold shift is the vacuum step of a blank, which is the same stack with a layer of HfO₂, less this stack's.", "check_against_measurements": "This method missed its check: for six elements, differences between mean shifts were 0.32 V off, where 0.25 was allowed and predicting no change gives 0.44. That supports a large change's direction, and not its size. The other quantities are unchecked. Measured with Sc alone, in other stacks: −0.05 V for a whole film of its oxide, with fixed charge taken out (Adachi et al., ECS Transactions 11(4), 157, 2007). No measured shift was compared for V.", "limits": "There is no silicon channel, gate metal or fixed charge, and the layer was put at the interface by hand. The potentials have no explicit long-range electrostatics. PET-MAD's energies favour large dipoles more than r²SCAN's do, so it probably exaggerates differences between layers. The slab's free faces can set its gap. The melt's height is fixed by an assumed volume for each oxide, which the added thickness mostly repeats.", "note": "This is one small glass. Its step scatters from glass to glass by 0.6 to 1.2 V, depending on the layer, so only the mean of many is a prediction. A state's shares are as the DFT code divides it among the atoms, and another division would give other shares.", "zero_of_the_shifts": "The blank only adds HfO₂ to HfO₂, which should shift nothing, yet its vacuum step lies 0.26 ± 0.05 V from that of the stack with no layer, for an unknown cause. So the zero of these shifts is unsure by about that much, and those from the blank were mostly more negative than the measured ones. This layer's mean shift is negative from the blank and positive from the stack with no layer, so the calculation doesn't show which way it moves a threshold.", "threshold_shift_of_all_cells_V": {"mean": -0.195, "standard_error": 0.083, "cells": 126, "mean_from_the_stack_with_no_layer": 0.074}, "r2SCAN": {"vacuum_step_hafnia_less_silica_eV": 0.631, "slab_gap_eV": 1.517, "highest_filled_state_shares": {"O": 0.95, "Si": 0.0, "Hf": 0.05, "Sc": 0.0, "V": 0.0}, "lowest_empty_state_shares": {"O": 0.29, "Si": 0.01, "Hf": 0.01, "Sc": 0.0, "V": 0.69}, "threshold_shift_V": -2.258, "largest_force_left_eV_per_angstrom": 0.071, "dopants": {"Sc": {"effective_coordination_number": 4.7, "oxygen_bond_angstrom": 2.062, "share_of_its_oxygens_on_Si": 0.41, "share_of_its_oxygens_on_Hf": 0.45}, "V": {"effective_coordination_number": 3.66, "oxygen_bond_angstrom": 1.71, "share_of_its_oxygens_on_Si": 0.29, "share_of_its_oxygens_on_Hf": 0.29}}, "Si_O_Si_bridges": 42, "oxygens_on_one_Si": 12, "O_O_bonds": 0}, "structure_from_the_learned_potentials": {"cell_angstrom": [10.5, 10.5, 29.0], "elements": "O O O Si O Si Si Si O O O O O O Si O Si Si O O O O O O Si O Si O O Si Si Si O Si O O O Si Si O O O O O O O O Si O O O Si O Si O O O O O O Si O Si O Si O Si O Si O Si O O O O O O O Hf O O O O O O Hf Hf Hf O Hf O Hf O O Hf O O O O O O O O O O Hf O O Hf O O O O Hf O Hf Hf O O O O Hf O Hf O O Hf O O O Hf Hf O O Hf Hf Hf Hf O Hf Hf O O Hf O Sc O O O V O Sc Sc Sc Sc O O O O V O O O Sc O O", "tags": "1010001111111110011110001100010101011111001110111010111000000010011100001121121121221222111112221212112112221122111122222121122111112122222122211111111111111111111111", "positions_angstrom": [[5.639, 7.646, 11.396], [4.009, 0.845, 5.714], [3.166, 2.938, 15.264], [4.506, 9.771, 5.829], [3.148, 3.468, 6.181], [2.521, 4.906, 6.778], [3.556, 4.861, 9.728], [9.295, 2.947, 9.196], [5.894, 10.288, 12.277], [9.769, 2.337, 15.64], [9.478, 1.166, 11.904], [9.771, 5.882, 11.401], [2.577, 5.605, 10.802], [7.575, 6.434, 10.209], [5.68, 1.412, 12.211], [4.399, 2.02, 8.074], [7.486, 9.611, 6.02], [3.983, 1.881, 9.65], [4.543, 1.863, 13.242], [2.829, 0.718, 9.974], [8.382, 7.997, 12.309], [7.993, 0.663, 5.879], [10.472, 0.589, 6.264], [8.596, 8.468, 5.606], [5.24, 9.212, 11.265], [7.002, 7.824, 15.656], [9.773, 7.464, 6.162], [3.448, 8.718, 5.118], [9.188, 4.302, 8.291], [2.836, 7.582, 17.091], [3.411, 1.947, 6.776], [9.939, 5.12, 12.841], [0.634, 7.739, 5.272], [3.28, 2.803, 13.649], [2.069, 1.305, 7.435], [1.098, 10.227, 11.478], [1.06, 5.074, 13.007], [8.791, 7.091, 11.038], [2.522, 5.421, 12.426], [8.165, 2.962, 10.371], [2.666, 6.396, 6.07], [0.243, 10.16, 8.659], [9.658, 8.284, 10.237], [3.252, 3.283, 10.024], [1.89, 2.176, 13.108], [9.349, 5.873, 6.089], [5.728, 9.751, 9.795], [2.337, 9.722, 10.576], [1.746, 8.475, 9.66], [8.902, 1.745, 8.157], [5.22, 1.754, 10.677], [9.834, 4.478, 6.803], [5.088, 5.294, 10.128], [8.495, 2.481, 11.881], [0.228, 2.756, 9.896], [1.863, 9.152, 6.958], [10.144, 7.732, 7.739], [6.03, 9.548, 5.247], [9.42, 3.087, 5.998], [0.948, 4.583, 6.952], [9.185, 1.55, 6.557], [3.348, 5.159, 8.135], [5.974, 6.645, 10.144], [7.209, 9.273, 7.583], [2.166, 7.961, 5.844], [7.084, 2.132, 12.592], [0.217, 8.571, 9.018], [9.38, 3.595, 12.66], [1.078, 0.036, 7.319], [4.611, 9.432, 7.427], [5.838, 8.989, 8.381], [5.655, 7.423, 8.77], [8.512, 8.114, 19.637], [5.552, 4.231, 20.27], [1.702, 4.234, 23.83], [2.217, 8.747, 17.98], [6.187, 2.402, 18.161], [4.141, 0.724, 23.88], [9.733, 0.806, 18.649], [8.173, 0.698, 19.874], [1.738, 2.487, 21.873], [8.935, 9.806, 14.051], [1.701, 0.734, 23.826], [6.954, 7.728, 23.831], [0.506, 0.737, 20.262], [5.579, 4.228, 22.357], [0.331, 4.23, 22.354], [8.247, 5.977, 23.454], [1.202, 4.077, 20.029], [7.292, 2.727, 19.722], [2.382, 6.095, 17.561], [8.482, 6.234, 18.948], [0.971, 10.424, 15.261], [4.144, 4.226, 23.881], [5.579, 0.726, 22.358], [9.392, 0.729, 23.882], [10.308, 5.768, 18.331], [1.74, 9.478, 21.872], [8.067, 5.271, 16.928], [9.395, 4.228, 23.88], [6.589, 6.804, 18.369], [4.834, 5.18, 17.654], [9.71, 2.481, 22.064], [3.298, 7.015, 19.759], [9.036, 2.639, 18.381], [8.245, 9.476, 23.456], [9.715, 9.482, 22.067], [4.462, 2.476, 22.067], [7.038, 9.414, 19.789], [8.134, 4.569, 19.85], [6.989, 5.979, 21.871], [9.713, 5.979, 22.061], [5.643, 7.908, 20.323], [4.762, 1.072, 18.441], [6.083, 9.822, 18.041], [6.304, 6.119, 16.539], [8.244, 2.478, 23.457], [4.464, 9.475, 22.064], [6.99, 9.473, 21.873], [6.954, 4.23, 23.827], [1.703, 7.727, 23.824], [8.665, 0.652, 15.466], [1.74, 5.975, 21.868], [1.435, 5.983, 19.496], [9.041, 10.276, 17.132], [4.464, 5.976, 22.064], [0.328, 0.732, 22.357], [5.697, 0.715, 20.26], [3.115, 0.384, 19.664], [0.824, 7.789, 20.216], [2.522, 8.95, 19.972], [1.921, 2.13, 19.672], [9.395, 7.727, 23.877], [1.044, 1.499, 17.902], [0.331, 7.728, 22.352], [5.582, 7.726, 22.357], [2.995, 5.976, 23.453], [2.994, 2.478, 23.456], [4.144, 7.726, 23.881], [5.122, 6.03, 19.567], [2.995, 9.475, 23.455], [6.987, 2.477, 21.874], [6.951, 0.727, 23.827], [5.595, 9.63, 16.113], [4.413, 7.718, 16.639], [0.955, 1.765, 11.409], [10.117, 8.054, 15.846], [3.407, 2.745, 18.412], [3.626, 9.21, 11.368], [3.971, 7.279, 14.527], [0.516, 8.389, 13.369], [1.28, 1.959, 15.937], [3.187, 4.127, 16.974], [9.735, 4.004, 17.056], [8.594, 7.722, 14.45], [4.799, 8.654, 14.212], [6.741, 0.553, 15.41], [3.088, 6.807, 13.092], [3.522, 4.243, 12.907], [0.841, 8.758, 14.982], [2.319, 7.731, 15.48], [4.149, 0.306, 16.654], [1.197, 3.843, 16.702], [9.74, 9.62, 12.258], [9.174, 5.858, 14.025], [4.962, 5.948, 14.844]]}, "structure_after_r2SCAN": {"cell_angstrom": [10.5, 10.5, 29.0], "elements": "O O O Si O Si Si Si O O O O O O Si O Si Si O O O O O O Si O Si O O Si Si Si O Si O O O Si Si O O O O O O O O Si O O O Si O Si O O O O O O Si O Si O Si O Si O Si O Si O O O O O O O Hf O O O O O O Hf Hf Hf O Hf O Hf O O Hf O O O O O O O O O O Hf O O Hf O O O O Hf O Hf Hf O O O O Hf O Hf O O Hf O O O Hf Hf O O Hf Hf Hf Hf O Hf Hf O O Hf O Sc O O O V O Sc Sc Sc Sc O O O O V O O O Sc O O", "tags": "1010001111111110011110001100010101011111001110111010111000000010011100001121121121221222111112221212112112221122111122222121122111112122222122211111111111111111111111", "positions_angstrom": [[5.641, 7.616, 11.388], [4.009, 0.845, 5.714], [3.11, 2.866, 15.22], [4.506, 9.771, 5.829], [3.148, 3.468, 6.181], [2.521, 4.906, 6.778], [3.556, 4.842, 9.729], [9.3, 2.948, 9.191], [5.898, 10.253, 12.277], [9.746, 2.266, 15.627], [9.463, 1.108, 11.84], [9.765, 5.812, 11.358], [2.571, 5.579, 10.791], [7.574, 6.402, 10.175], [5.684, 1.374, 12.214], [4.399, 2.02, 8.074], [7.486, 9.611, 6.02], [3.981, 1.86, 9.652], [4.572, 1.838, 13.256], [2.836, 0.686, 9.947], [8.371, 7.943, 12.271], [7.993, 0.663, 5.879], [10.472, 0.589, 6.264], [8.596, 8.468, 5.606], [5.243, 9.181, 11.267], [6.962, 7.737, 15.608], [9.773, 7.464, 6.162], [3.448, 8.718, 5.118], [9.188, 4.302, 8.291], [2.802, 7.482, 17.07], [3.411, 1.947, 6.776], [9.937, 5.059, 12.807], [0.634, 7.739, 5.272], [3.277, 2.751, 13.617], [2.069, 1.305, 7.435], [1.09, 10.178, 11.445], [1.052, 4.997, 12.976], [8.798, 7.037, 11.013], [2.514, 5.377, 12.419], [8.17, 2.954, 10.358], [2.666, 6.396, 6.07], [0.243, 10.16, 8.659], [9.677, 8.23, 10.22], [3.253, 3.265, 10.005], [1.94, 2.098, 12.988], [9.349, 5.873, 6.089], [5.738, 9.736, 9.798], [2.344, 9.694, 10.566], [1.768, 8.462, 9.617], [8.902, 1.745, 8.157], [5.211, 1.723, 10.681], [9.834, 4.478, 6.803], [5.091, 5.272, 10.108], [8.501, 2.431, 11.856], [0.243, 2.751, 9.85], [1.863, 9.152, 6.958], [10.144, 7.732, 7.739], [6.03, 9.548, 5.247], [9.42, 3.087, 5.998], [0.948, 4.583, 6.952], [9.185, 1.55, 6.557], [3.348, 5.159, 8.135], [5.976, 6.624, 10.132], [7.209, 9.273, 7.583], [2.166, 7.961, 5.844], [7.091, 2.096, 12.565], [0.228, 8.565, 9.018], [9.403, 3.524, 12.634], [1.078, 0.036, 7.319], [4.611, 9.432, 7.427], [5.838, 8.989, 8.381], [5.655, 7.423, 8.77], [8.509, 8.066, 19.543], [5.524, 4.087, 20.234], [1.7, 4.101, 23.802], [2.217, 8.651, 17.972], [6.17, 2.27, 18.121], [4.138, 0.592, 23.851], [9.694, 0.686, 18.648], [8.138, 0.592, 19.853], [1.735, 2.354, 21.845], [8.918, 9.735, 14.024], [1.698, 0.601, 23.798], [6.951, 7.596, 23.802], [0.495, 0.6, 20.227], [5.576, 4.095, 22.328], [0.328, 4.098, 22.326], [8.244, 5.844, 23.426], [1.178, 3.952, 19.989], [7.255, 2.632, 19.69], [2.353, 5.994, 17.524], [8.461, 6.181, 18.875], [0.892, 10.352, 15.234], [4.141, 4.094, 23.852], [5.576, 0.593, 22.329], [9.389, 0.597, 23.854], [10.29, 5.656, 18.313], [1.737, 9.346, 21.844], [8.062, 5.202, 16.855], [9.392, 4.096, 23.852], [6.555, 6.728, 18.303], [4.826, 5.068, 17.619], [9.708, 2.349, 22.036], [3.297, 6.882, 19.713], [9.015, 2.53, 18.398], [8.242, 9.344, 23.427], [9.712, 9.349, 22.038], [4.459, 2.344, 22.038], [7.001, 9.316, 19.763], [8.058, 4.516, 19.746], [6.986, 5.846, 21.843], [9.71, 5.846, 22.033], [5.635, 7.786, 20.29], [4.734, 0.953, 18.407], [6.037, 9.704, 17.998], [6.282, 6.012, 16.503], [8.241, 2.346, 23.429], [4.461, 9.343, 22.036], [6.987, 9.34, 21.845], [6.951, 4.098, 23.799], [1.7, 7.595, 23.796], [8.653, 0.582, 15.456], [1.737, 5.843, 21.84], [1.424, 5.862, 19.474], [8.998, 10.186, 17.098], [4.461, 5.844, 22.036], [0.325, 0.6, 22.328], [5.67, 0.588, 20.221], [3.1, 0.265, 19.635], [0.83, 7.662, 20.188], [2.53, 8.83, 19.97], [1.9, 2.009, 19.647], [9.392, 7.594, 23.848], [0.992, 1.399, 17.885], [0.328, 7.595, 22.324], [5.579, 7.593, 22.329], [2.992, 5.843, 23.424], [2.991, 2.345, 23.427], [4.141, 7.593, 23.852], [5.13, 5.907, 19.543], [2.992, 9.342, 23.426], [6.984, 2.344, 21.846], [6.948, 0.595, 23.799], [5.57, 9.547, 16.07], [4.371, 7.617, 16.583], [0.93, 1.717, 11.367], [10.074, 7.965, 15.803], [3.371, 2.623, 18.364], [3.629, 9.184, 11.358], [3.943, 7.224, 14.526], [0.502, 8.318, 13.332], [1.254, 1.876, 15.958], [3.167, 4.042, 16.958], [9.72, 3.91, 17.086], [8.546, 7.651, 14.425], [4.752, 8.607, 14.182], [6.732, 0.457, 15.361], [3.035, 6.766, 13.087], [3.519, 4.196, 12.879], [0.799, 8.684, 14.954], [2.271, 7.662, 15.466], [4.121, 0.218, 16.593], [1.175, 3.746, 16.71], [9.727, 9.555, 12.26], [9.147, 5.8, 13.965], [4.929, 5.884, 14.794]]}, "run_times": ["melt and quench of 2 cells with the learned potential PET-MAD, 64 runs (166 atoms): 2,687 to 6,491 s each on 4 vCPUs (AMD EPYC, Intel Xeon).", "r²SCAN relaxation, 128 runs (166 atoms): 112 to 1,077 s each on 16 vCPUs (AMD EPYC, Intel Xeon).", "HSE06 single point, 4 runs (166 atoms): 555 to 1,062 s each on 16 vCPUs (AMD EPYC, Intel Xeon)."]}